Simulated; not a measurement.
{"formula": "Mg4Rh2Bi5", "space_group": "P2/m", "property": "orbital make-up of the electronic states", "method": {"name": "r²SCAN, with Löwdin's projections of the states", "program": "our DFT code", "known_error": "In our tests on 61 crystals, our DFT code and VASP agreed within 0.05 eV on a centre and 1 point on a share nine times in ten, but another choice of orbitals often changes a share by 10 to 60% of itself, and typically moves a centre by 0.1 eV, or by 0.3 for an early metal's d and 0.7 for a metal's p."}, "notes": ["Our DFT code projects the states on free atoms' orbitals, made orthogonal by Löwdin's method, and our own script averages over energy, so counts and shares are approximate.", "A shell's centre is the mean energy of the middle 80% of its filled states, over all its element's atoms, and its marks are the means around their 10% and 90% points. Its count includes its share of the bonds, so a formally empty shell has one too.", "Energies are from the Fermi level, and states are counted down to −12 eV, or −17 for Bi 6s and Bi 6p. A shell may have gaps between its marks, so its centre is a mean and needn't be a level. Weight in a distant band can pull a mark far out, and the centre too.", "Densities of states are of both spins, and are converged to about 5%, except beside narrow peaks and in dips. Those at the Fermi level are averaged over about 0.1 eV, so beside a steep edge they take in its tail.", "The rest of the states lies in shells that aren't named, such as most elements' outer s, or in no orbital, as between the atoms. Most metals' empty p shells aren't projected on, so their neighbours' counts and shares take in part of that weight.", "These states are calculated without spin–orbit coupling, which would split Bi 6p."], "structure": {"cell": {"a": 8.006, "b": 3.326, "c": 10.069, "beta": 98.01}, "sites": [["Mg", "2m", 0.2833, 0, 0.1644], ["Mg", "2m", 0.3369, 0, 0.5548], ["Rh", "2n", 0.4044, 0.5, 0.3577], ["Bi", "1b", 0, 0.5, 0], ["Bi", "2n", 0.048, 0.5, 0.3462], ["Bi", "2n", 0.3819, 0.5, 0.8422]], "relaxed_in": "r²SCAN", "starting_structure": "a calculated one from the Alexandria database"}, "values": {"filled_shells": {"Rh 4d": {"electrons_per_atom": 8.8, "centre_eV": -2.23, "lower_mark_eV": -3.6, "upper_mark_eV": -1.0}, "Bi 6s": {"electrons_per_atom": 1.9, "centre_eV": -11.01, "lower_mark_eV": -12.4, "upper_mark_eV": -6.2}, "Bi 6p": {"electrons_per_atom": 3.5, "centre_eV": -2.87, "lower_mark_eV": -5.9, "upper_mark_eV": -0.6}}, "states_at_the_fermi_level_per_eV_per_atom": 0.38, "mean_states_per_eV_per_atom_in_ranges_from_the_fermi_level": {"−1.5 to 0 eV": 0.6, "−0.3 to 0 eV": 0.36, "0 to 0.3 eV": 0.41, "0 to 1.5 eV": 0.4}, "shares_at_the_fermi_level_percent": {"Bi 6p": 59, "Rh 4d": 22, "Bi 6s": 3, "the rest": 16}, "states_at_the_fermi_level_per_eV_per_atom_of_its_element": {"Rh 4d": 0.46, "Bi 6s": 0.028, "Bi 6p": 0.49}}, "ground_state": {"method": "r²SCAN", "program": "our DFT code", "energy_above_hull_meV_per_atom": 94, "magnetic_order": "none"}, "notes_on_the_results": {"notes": ["Within 1.5 eV of the Fermi level the density of states, per eV and atom and averaged over about 0.1 eV, is highest (1.11) at the lower end of that range. Within 1.5 eV of the Fermi level it is lowest (0.36) at −0.10 eV."]}, "run_times": {"this_property": ["Our DFT code, r²SCAN single point with density of states (11 atoms, 220 k-points, 1,260-point k-mesh for the density of states): 46 s on 16 vCPUs (AMD EPYC)."]}}